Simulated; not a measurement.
{"material": "amorphous Ho₂O₃ on GaN", "family": "amorphous insulators on GaN and silicon carbide", "design": {"channel": "GaN", "host": "Ho", "guest": null, "share": 0.1, "nitrogen": 0}, "what": "one cell of amorphous Ho₂O₃", "formula": "Ho38O57", "method": "Quenched from the melt with the learned potential PET-MAD, which also gave the vibrations, and relaxed with its cell in r²SCAN (our DFT code). The gap with vibrations is from one snapshot, so its difference from the gap at rest is noisy. A gap is at Γ. It passes over one filled level for every 20 anions, and up to as many empty ones that are spread over fewer than ten atoms. The optical permittivity is from r²SCAN in VASP.", "check_against_measurements": {"summary": "Barriers for holes were compared with 18 photoemission values from three groups, mostly of simple oxides on GaN. A change of insulator within one group's values was 0.63 eV off, against 1.03 eV for predicting no change, but among the metal oxides alone it was hardly better than predicting no change. Barriers for electrons failed the same check (1.6 eV off, no better than no change), and oxynitrides, the interface's own dipole and the other properties are unchecked.", "properties": {"barrier for holes": {"bar": "missed, with an error in a change of 0.63 eV, where 0.5 was allowed and predicting no change gives 1.03", "least_change_taken_as_resolved": "0.65 eV"}}, "failed": {"barrier for electrons": "an error in a change of 1.63 eV, against a bar of 0.50 and 1.60 for predicting no change"}}, "known_limit": "Against 12 measured cases on GaN and SiC, ten of this method's conduction edges were within about 0.8 eV, as often high as low. MgO's was about 3 eV too low, and that of an oxide of Al and Ti 1.5 eV too high. So a change in the barrier for electrons between insulators was no better than predicting none. Where our DFT code holds a lanthanide's 4f shell in the core, it uses pslibrary's PAW files with an added f projector. That projector was set by agreement with VASP, so a repeat in VASP isn't wholly independent.", "caveats": ["The learned potential treated Ho as Y. DFT has Ho with its 4f shell in the core, so the edges leave out any 4f levels.", "By our own rule, a cell is partly crystallised if its cations' strongest Bragg peak is over half a perfect crystal's. Glassy ones have 0.15 to 0.4 of it, and some lie between.", "The hybrid's gaps of these glasses can miss those of real films by about 2 eV either way. Silica's is 9.9 eV against a measured 8.9 (Afanas'ev and Stesmans, 2000), and MgO's barriers on GaN are 2.3 eV for holes and 0.1 for electrons, against a measured 1.2 and 2.8 (Supardan and colleagues, 2019)."], "quench_ps": 13.8, "partly_crystallised": false, "density_g_cm3": 8.294, "optical_permittivity_zz": 3.772, "gap_ev": {"r2scan": 3.538, "hse06": 4.561, "dielectric_dependent_pbe0": 5.428, "dielectric_dependent_pbe0_with_vibrations": 5.102}, "cations": {"Ho": {"anions_around": 5.868, "median_bond_angstrom": 2.26}}, "largest_force_left_ev_angstrom": 0.039, "structure_from_learned_potential": {"lattice_angstrom": [[11.406, 0.0, 0.0], [0.0, 11.406, 0.0], [0.0, 0.0, 11.406]], "sites_fractional": [["O", 0.2128, 0.8455, 0.0314], ["Ho", 0.984, 0.1867, 0.5048], ["Ho", 0.0366, 0.4748, 0.4274], ["O", 0.6381, 0.8614, 0.3623], ["Ho", 0.0974, 0.3343, 0.1604], ["Ho", 0.7702, 0.7495, 0.2617], ["O", 0.1948, 0.0156, 0.2271], ["O", 0.4501, 0.1516, 0.2434], ["O", 0.9255, 0.7961, 0.1558], ["O", 0.8306, 0.5886, 0.8534], ["Ho", 0.8245, 0.2226, 0.2516], ["O", 0.8015, 0.2259, 0.0606], ["Ho", 0.2796, 0.1366, 0.3461], ["O", 0.2815, 0.6653, 0.8312], ["Ho", 0.857, 0.9808, 0.7346], ["Ho", 0.0326, 0.633, 0.1828], ["Ho", 0.1431, 0.803, 0.8651], ["O", 0.8823, 0.8392, 0.3881], ["Ho", 0.5906, 0.5231, 0.1635], ["O", 0.4368, 0.9118, 0.0974], ["Ho", 0.7678, 0.9813, 0.444], ["Ho", 0.8603, 0.733, 0.9787], ["O", 0.7105, 0.3773, 0.2777], ["O", 0.0754, 0.5349, 0.7383], ["O", 0.5098, 0.2604, 0.7017], ["O", 0.5458, 0.6407, 0.842], ["O", 0.5558, 0.6743, 0.6155], ["O", 0.9887, 0.3041, 0.3187], ["Ho", 0.9534, 0.7652, 0.5498], ["O", 0.9686, 0.463, 0.0727], ["Ho", 0.4748, 0.0933, 0.8114], ["O", 0.3914, 0.2791, 0.4529], ["O", 0.808, 0.1105, 0.5798], ["O", 0.7246, 0.3906, 0.7753], ["O", 0.1755, 0.1525, 0.5106], ["O", 0.1465, 0.5004, 0.2721], ["O", 0.6741, 0.1205, 0.334], ["O", 0.7445, 0.8405, 0.8721], ["Ho", 0.0318, 0.9226, 0.2841], ["Ho", 0.5579, 0.2769, 0.3611], ["Ho", 0.5189, 0.7225, 0.4336], ["Ho", 0.5515, 0.4648, 0.6927], ["O", 0.8228, 0.6078, 0.5919], ["O", 0.963, 0.3453, 0.8592], ["O", 0.0062, 0.8478, 0.7215], ["Ho", 0.4245, 0.7644, 0.7374], ["O", 0.9182, 0.0764, 0.3505], ["Ho", 0.3988, 0.5408, 0.9337], ["Ho", 0.231, 0.7752, 0.4432], ["O", 0.3934, 0.8459, 0.3442], ["O", 0.0952, 0.9069, 0.476], ["O", 0.1729, 0.0027, 0.855], ["O", 0.9005, 0.588, 0.3274], ["O", 0.7781, 0.8577, 0.6117], ["O", 0.3337, 0.0924, 0.6852], ["Ho", 0.0403, 0.1526, 0.8794], ["Ho", 0.7576, 0.4935, 0.4319], ["O", 0.1343, 0.1889, 0.0383], ["O", 0.0482, 0.6721, 0.9776], ["O", 0.3669, 0.4562, 0.7253], ["Ho", 0.9003, 0.4706, 0.7067], ["O", 0.7126, 0.6642, 0.0875], ["O", 0.2537, 0.4319, 0.0142], ["O", 0.257, 0.2905, 0.2451], ["Ho", 0.0937, 0.4954, 0.9206], ["Ho", 0.3113, 0.4449, 0.3652], ["Ho", 0.6956, 0.237, 0.6683], ["O", 0.6387, 0.6147, 0.3365], ["Ho", 0.3936, 0.2965, 0.0986], ["O", 0.9133, 0.0218, 0.9205], ["O", 0.9028, 0.3699, 0.5381], ["O", 0.0133, 0.1106, 0.6897], ["Ho", 0.7463, 0.0549, 0.9857], ["O", 0.6835, 0.1, 0.8094], ["Ho", 0.2293, 0.572, 0.641], ["O", 0.6296, 0.3834, 0.5292], ["Ho", 0.1703, 0.9964, 0.6471], ["O", 0.529, 0.4168, 0.0143], ["O", 0.2705, 0.8121, 0.6348], ["O", 0.0979, 0.6436, 0.5098], ["O", 0.4503, 0.6545, 0.0898], ["Ho", 0.5696, 0.8005, 0.9955], ["Ho", 0.3197, 0.7813, 0.1668], ["Ho", 0.7163, 0.7102, 0.7271], ["Ho", 0.5406, 0.9811, 0.2419], ["O", 0.6777, 0.9261, 0.1121], ["Ho", 0.2584, 0.0306, 0.0359], ["O", 0.1972, 0.4143, 0.5274], ["O", 0.1516, 0.7582, 0.2679], ["O", 0.4651, 0.4135, 0.255], ["O", 0.3534, 0.6146, 0.4597], ["Ho", 0.3184, 0.2721, 0.621], ["O", 0.4032, 0.1515, 0.9741], ["Ho", 0.8123, 0.3979, 0.9618], ["O", 0.4912, 0.8994, 0.842]]}, "structure_after_r2scan": {"lattice_angstrom": [[11.482, 0.067, -0.081], [0.067, 11.057, 0.092], [-0.081, 0.092, 11.324]], "sites_fractional": [["O", 0.2143, 0.842, 0.0345], ["Ho", 0.984, 0.184, 0.5023], ["Ho", 0.0378, 0.4751, 0.4288], ["O", 0.6359, 0.8632, 0.3637], ["Ho", 0.0941, 0.3273, 0.1687], ["Ho", 0.7666, 0.7549, 0.2558], ["O", 0.186, 0.0241, 0.2252], ["O", 0.4474, 0.1519, 0.2466], ["O", 0.9238, 0.8007, 0.1537], ["O", 0.8343, 0.5896, 0.8509], ["Ho", 0.8197, 0.225, 0.2501], ["O", 0.8003, 0.2238, 0.0597], ["Ho", 0.283, 0.1266, 0.3509], ["O", 0.286, 0.6706, 0.8316], ["Ho", 0.8598, 0.9822, 0.7344], ["Ho", 0.0309, 0.6336, 0.1822], ["Ho", 0.1433, 0.8002, 0.8684], ["O", 0.8799, 0.8376, 0.386], ["Ho", 0.592, 0.5181, 0.1634], ["O", 0.4364, 0.9083, 0.0959], ["Ho", 0.7667, 0.982, 0.4432], ["Ho", 0.8604, 0.7337, 0.9776], ["O", 0.7071, 0.38, 0.2786], ["O", 0.0789, 0.5329, 0.7421], ["O", 0.5111, 0.2618, 0.7005], ["O", 0.5468, 0.6378, 0.84], ["O", 0.5553, 0.6774, 0.6133], ["O", 0.9846, 0.303, 0.3219], ["Ho", 0.9549, 0.7674, 0.5497], ["O", 0.9676, 0.4591, 0.0744], ["Ho", 0.477, 0.0968, 0.8156], ["O", 0.3928, 0.2755, 0.4559], ["O", 0.8098, 0.1123, 0.5792], ["O", 0.7262, 0.3935, 0.7726], ["O", 0.1772, 0.1524, 0.5126], ["O", 0.1436, 0.4965, 0.2724], ["O", 0.6726, 0.122, 0.3293], ["O", 0.7453, 0.8434, 0.8698], ["Ho", 0.0283, 0.9242, 0.2827], ["Ho", 0.5563, 0.279, 0.3636], ["Ho", 0.5175, 0.7225, 0.4306], ["Ho", 0.5513, 0.4675, 0.6913], ["O", 0.8239, 0.6101, 0.591], ["O", 0.9603, 0.3441, 0.8608], ["O", 0.0092, 0.8488, 0.7209], ["Ho", 0.4257, 0.7669, 0.7358], ["O", 0.913, 0.0761, 0.3499], ["Ho", 0.3997, 0.5367, 0.9313], ["Ho", 0.2306, 0.7792, 0.44], ["O", 0.3911, 0.8576, 0.343], ["O", 0.0916, 0.911, 0.4748], ["O", 0.1724, 0.0032, 0.8569], ["O", 0.9009, 0.587, 0.3255], ["O", 0.7803, 0.8596, 0.6118], ["O", 0.3368, 0.0873, 0.689], ["Ho", 0.0386, 0.1515, 0.8796], ["Ho", 0.7603, 0.4961, 0.432], ["O", 0.1393, 0.1977, 0.0315], ["O", 0.0474, 0.6701, 0.9784], ["O", 0.3688, 0.4591, 0.7266], ["Ho", 0.9042, 0.4696, 0.707], ["O", 0.7171, 0.6559, 0.0827], ["O", 0.2561, 0.4368, 0.0174], ["O", 0.2553, 0.2862, 0.2506], ["Ho", 0.0922, 0.4878, 0.9261], ["Ho", 0.3085, 0.4426, 0.3664], ["Ho", 0.6953, 0.2379, 0.6673], ["O", 0.6387, 0.6177, 0.3332], ["Ho", 0.3884, 0.2958, 0.1028], ["O", 0.9154, 0.017, 0.9229], ["O", 0.9056, 0.3707, 0.5381], ["O", 0.0134, 0.1122, 0.6904], ["Ho", 0.7493, 0.049, 0.9851], ["O", 0.6857, 0.1013, 0.8115], ["Ho", 0.228, 0.5772, 0.6445], ["O", 0.6303, 0.3853, 0.5283], ["Ho", 0.1701, 0.9967, 0.6496], ["O", 0.5263, 0.4091, 0.0176], ["O", 0.2698, 0.8087, 0.6313], ["O", 0.0985, 0.6459, 0.5084], ["O", 0.4541, 0.6523, 0.0867], ["Ho", 0.5693, 0.7953, 0.9948], ["Ho", 0.3227, 0.7753, 0.1677], ["Ho", 0.7169, 0.7111, 0.7248], ["Ho", 0.5391, 0.9809, 0.2389], ["O", 0.678, 0.9169, 0.1142], ["Ho", 0.2573, 0.0315, 0.036], ["O", 0.2004, 0.4162, 0.5299], ["O", 0.1513, 0.759, 0.2662], ["O", 0.4616, 0.4158, 0.2566], ["O", 0.3534, 0.6177, 0.4505], ["Ho", 0.32, 0.2721, 0.6225], ["O", 0.4017, 0.1508, 0.9762], ["Ho", 0.8119, 0.4014, 0.9601], ["O", 0.4957, 0.8998, 0.8417]]}, "run_times": ["r²SCAN and HSE06 on the channel's crystal in our DFT code (4 atoms): 11 s on 16 vCPUs (Intel Xeon).", "melt, quench and vibrations of the glass with PET-MAD, 6 runs (95 atoms): 888 to 1,069 s each on 4 vCPUs (Intel Xeon).", "r²SCAN relaxation of the glass in our DFT code, 6 runs (95 atoms): 86 to 418 s each on 16 vCPUs (AMD EPYC).", "levels of the glass in our DFT code, once with HSE06 and twice with dielectric-dependent PBE0, 6 runs (95 atoms): 182 to 625 s each on 16 vCPUs (AMD EPYC, Intel Xeon).", "melt and quench of the insulator on the channel with PET-MAD, 10 runs (277 atoms): 748 to 1,591 s each on 16 vCPUs (AMD EPYC, Intel Xeon).", "r²SCAN relaxation of the stack in our DFT code, 10 runs (367 atoms): 427 to 1,681 s each on 16 vCPUs (Intel Xeon)."]}